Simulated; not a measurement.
{"formula": "TiCuSn", "space_group": "P6_3mc", "property": "electric field gradients and quadrupole couplings", "method": {"name": "r²SCAN", "program": "dft", "known_error": "In our tests on 74 crystals, none a known magnet or with a U, 83 quadrupole couplings lay typically 10% from the measured ones, but small ones can be far off, and in four salts with nearly degenerate d orbitals Fe's Mössbauer splittings were mostly 1.6 to 3 times too large."}, "notes": ["The gradients are for atoms at rest. Vzz is the tensor's principal value of largest size. A coupling is the size of eQVzz/h, for the isotope's tabulated quadrupole moment Q (Stone, IAEA, INDC(NDS)-0833, 2021).", "Spin–orbit coupling is left out, which can move the gradients at and beside Sn. In our tests it moved some heavy elements' by next to nothing, and Bi's in Bi₂Se₃ by over half.", "The gradients are those of the magnetic state, whose order, uneven filling of the orbitals or slight distortion can give a site a gradient or an asymmetry that the structure's symmetry forbids. Where it makes a site's atoms differ, the largest is given. An NQR line leaves out the hyperfine field of that order, which would split it."], "caution": "Some of these results are doubtful; see the notes after them.", "values": {"sites": {"Ti": {"Vzz_1e21_V_per_m2": -5.38, "asymmetry": 0.04, "isotope": "49Ti", "quadrupole_coupling_size_MHz": 32.2, "highest_NQR_line_MHz": 6.89}, "Cu": {"Vzz_1e21_V_per_m2": -0.38, "asymmetry": 0.19, "Vzz_axis": "along c (towards a neighbouring Sn)", "isotope": "63Cu", "quadrupole_coupling_size_MHz": 2.04, "highest_NQR_line_MHz": 1.03}, "Sn": {"Vzz_1e21_V_per_m2": 8.51, "asymmetry": 0.02}}}, "structure": {"cell": {"a": 4.367, "c": 6.1}, "sites": [["Ti", "2a", 0, 0, 0], ["Cu", "2b", "1/3", "2/3", 0.2004], ["Sn", "2b", "1/3", "2/3", 0.7567]], "relaxed_in": "r²SCAN", "starting_structure": "a calculated one from the Materials Project"}, "ground_state": {"method": "r²SCAN", "program": "dft", "energy_above_hull_meV_per_atom": 8, "magnetic_order": "antiferromagnetic", "kind_of_order_is_decided_in_this_method": false}, "notes_on_the_results": {"notes": ["By Löwdin's projections, Cu's d orbitals hold 9.72 electrons, and dxy + dx²−y² − (dxz + dyz)/2 − dz² is −0.05, with z along the axis of Vzz. These counts move charge from anions to cations, so they compare only between sites with like neighbours, and to about 0.03 electron. A positive imbalance makes Vzz more positive, but uneven p orbitals, which aren't counted, often outweigh it.", "At Ti and Sn, a coarser mesh of k-points may change the gradient by up to a quarter, or by 0.04 × 10²¹ V/m² where it is small.", "The remaining notes are on the crystal's structure and ground state.", "The magnetic order is undecided, since the lowest states are too close to rank with confidence. Only some starts reach its moments, and DFT often gives such a metal moments that the real one lacks, so this one's may not be real."]}, "run_times": {"this_property": ["r²SCAN single point with electric field gradients, 2 runs (12 atoms, spin-polarised): 61 s (450 k-points) and 1.9 min (924 k-points) on 16 vCPUs (AMD EPYC).", "r²SCAN single point (12 atoms, 576 k-points, spin-polarised): 60 s on 16 vCPUs (AMD EPYC).", "Together these used 63 vCPU-minutes."]}}